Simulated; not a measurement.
{"formula": "C15H12N4OS", "space_group": "P-1", "property": "spin–orbit splittings at the band edges", "method": {"name": "r²SCAN with spin–orbit coupling", "program": "dft", "known_error": "In our tests on 11 semiconductors with no atom heavier than tellurium, r²SCAN's split-off energies were typically 5% under the measured ones (in Carrier and Wei, arXiv:cond-mat/0403409), while its gaps are usually too narrow, and its spin splittings have had only one test against measurement (Sakano et al., arXiv:1205.3005)."}, "notes": ["The bands, and so the gap, were made self-consistent with spin–orbit coupling, with no atom moved.", "The crystal has an inversion, which with time reversal keeps every level twofold, so no band's spins are split.", "Coordinates of k are in the reciprocal axes of the conventional cell.", "The remaining notes are on the crystal's structure and ground state.", "In a crystal of molecules, the gap in r²SCAN+rVV10 was typically 35 to 45% narrower than by G₀W₀ in our tests."], "values": {"r²SCAN_gap_without_the_coupling_eV": 2.87, "r²SCAN_gap_with_the_coupling_eV": 2.87, "valence_top_at": "zone-boundary point k = (0, 0, 0.5)", "conduction_bottom_at": "Γ", "valence_spin_splitting_meV": 0, "valence_spin_splitting_coefficient_α_eV_Å": 0, "conduction_spin_splitting_meV": 0, "conduction_spin_splitting_coefficient_α_eV_Å": 0}, "structure": {"cell": {"a": 7.039, "b": 7.278, "c": 13.865, "alpha": 75.19, "beta": 78.63, "gamma": 64.75}, "sites": [["C", "2i", 0.1666, 0.2651, 0.177], ["C", "2i", 0.2016, 0.0125, 0.342], ["C", "2i", 0.2203, 0.8991, 0.439], ["C", "2i", 0.2407, 0.0077, 0.0754], ["C", "2i", 0.2431, 0.9184, 0.2593], ["C", "2i", 0.2473, 0.2224, 0.6021], ["C", "2i", 0.2476, 0.1215, 0.809], ["C", "2i", 0.2507, 0.0512, 0.9123], ["C", "2i", 0.2816, 0.6863, 0.454], ["C", "2i", 0.2815, 0.9741, 0.7531], ["C", "2i", 0.2855, 0.8453, 0.9596], ["C", "2i", 0.3094, 0.7043, 0.2747], ["C", "2i", 0.3157, 0.7677, 0.7991], ["C", "2i", 0.3197, 0.7008, 0.9017], ["C", "2i", 0.3291, 0.5908, 0.3723], ["H", "2i", 0.085, 0.325, 0.6222], ["H", "2i", 0.126, 0.5491, 0.1223], ["H", "2i", 0.1898, 0.9731, 0.5021], ["H", "2i", 0.1855, 0.3032, 0.9894], ["H", "2i", 0.2233, 0.2803, 0.775], ["H", "2i", 0.2717, 0.2231, 0.5219], ["H", "2i", 0.2977, 0.596, 0.5295], ["H", "2i", 0.3387, 0.6624, 0.7509], ["H", "2i", 0.3454, 0.6302, 0.2113], ["H", "2i", 0.3501, 0.5409, 0.9364], ["H", "2i", 0.3578, 0.2748, 0.6202], ["H", "2i", 0.3838, 0.4239, 0.3837], ["O", "2i", 0.2874, 0.0146, 0.6511], ["N", "2i", 0.1476, 0.4152, 0.1029], ["N", "2i", 0.2169, 0.0613, 0.168], ["N", "2i", 0.2242, 0.1513, 0.9886], ["N", "2i", 0.2779, 0.8223, 0.0623], ["S", "2i", 0.1323, 0.2776, 0.3052]], "relaxed_in": "r²SCAN+rVV10", "starting_structure": "a measured one from the Crystallography Open Database"}, "ground_state": {"method": "r²SCAN+rVV10", "program": "dft", "energy_above_hull_meV_per_atom": 222, "magnetic_order": "none"}, "notes_on_the_results": {"notes": ["Without the coupling, neither edge is a threefold level that lies clear of the other bands, so no split-off energy is given.", "The remaining notes are on the crystal's structure and ground state.", "Its volume ends 6% smaller than in the measured structure from which it began. The calculation leaves out thermal and zero-point expansion."]}, "run_times": {"this_property": ["r²SCAN single point, 2 runs (66 atoms): 17 s (18 k-points) and 41 s (80 k-points) on 16 vCPUs (Intel Xeon).", "r²SCAN single point with band energies, 2 runs (66 atoms, 18 k-points): 24 s (bands at 22 k-points) and 36 s (bands at 52 k-points) on 16 vCPUs (Intel Xeon).", "r²SCAN+SOC single point with band energies (66 atoms, 18 k-points, with a search for the band edges over many further k-points): 49 s on 16 vCPUs (Intel Xeon).", "Together these used 45 vCPU-minutes."]}}